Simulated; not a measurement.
{"formula": "C4H6O3S2", "space_group": "P2_1/c", "property": "spin–orbit splittings at the band edges", "method": {"name": "r²SCAN with spin–orbit coupling", "program": "dft", "known_error": "In our tests on 11 semiconductors with no atom heavier than tellurium, r²SCAN's split-off energies were typically 5% under the measured ones (in Carrier and Wei, arXiv:cond-mat/0403409), while its gaps are usually too narrow, and its spin splittings have had only one test against measurement (Sakano et al., arXiv:1205.3005)."}, "notes": ["The bands, and so the gap, were made self-consistent with spin–orbit coupling, with no atom moved.", "The crystal has an inversion, which with time reversal keeps every level twofold, so no band's spins are split.", "Coordinates of k are in the reciprocal axes of the conventional cell.", "The remaining notes are on the crystal's structure and ground state.", "In a crystal of molecules, the gap in r²SCAN+rVV10 was typically 35 to 45% narrower than by G₀W₀ in our tests."], "values": {"r²SCAN_gap_without_the_coupling_eV": 3.31, "r²SCAN_gap_with_the_coupling_eV": 3.31, "valence_top_at": "Γ", "conduction_bottom_at": "near k = (0.04, 0, −0.29)", "valence_spin_splitting_meV": 0, "valence_spin_splitting_coefficient_α_eV_Å": 0, "conduction_spin_splitting_meV": 0, "conduction_spin_splitting_coefficient_α_eV_Å": 0}, "structure": {"cell": {"a": 6.947, "b": 10.56, "c": 8.982, "beta": 93.19}, "sites": [["C", "4e", 0.0452, 0.2305, 0.1183], ["C", "4e", 0.2482, 0.6652, 0.7303], ["C", "4e", 0.2958, 0.1341, 0.9889], ["C", "4e", 0.3546, 0.5932, 0.8545], ["H", "4e", 0.133, 0.6053, 0.6815], ["H", "4e", 0.2817, 0.2044, 0.9002], ["H", "4e", 0.3185, 0.0402, 0.9433], ["H", "4e", 0.3465, 0.686, 0.6424], ["H", "4e", 0.412, 0.1604, 0.0694], ["H", "4e", 0.4931, 0.06, 0.3943], ["O", "4e", 0.1176, 0.3752, 0.5628], ["O", "4e", 0.3813, 0.6337, 0.9818], ["O", "4e", 0.4179, 0.0162, 0.3092], ["S", "4e", 0.1272, 0.1254, 0.6009], ["S", "4e", 0.155, 0.6848, 0.2836]], "relaxed_in": "r²SCAN+rVV10", "starting_structure": "a measured one from the Crystallography Open Database"}, "ground_state": {"method": "r²SCAN+rVV10", "program": "dft", "energy_above_hull_meV_per_atom": 212, "magnetic_order": "none"}, "notes_on_the_results": {"notes": ["Without the coupling, neither edge is a threefold level that lies clear of the other bands, so no split-off energy is given.", "The remaining notes are on the crystal's structure and ground state.", "Its volume ends 5% smaller than in the measured structure from which it began. The calculation leaves out thermal and zero-point expansion."]}, "run_times": {"this_property": ["r²SCAN single point, 2 runs (60 atoms): 10 s (16 k-points) and 23 s (72 k-points) on 16 vCPUs (Intel Xeon).", "r²SCAN single point with band energies, 2 runs (60 atoms, 16 k-points): 13 s (bands at 16 k-points) and 34 s (bands at 69 k-points) on 16 vCPUs.", "r²SCAN+SOC single point with band energies (60 atoms, 16 k-points, with a search for the band edges over many further k-points): 35 s on 16 vCPUs (Intel Xeon).", "Together these used 31 vCPU-minutes."]}}